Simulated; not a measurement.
{"formula": "Na3Y2ScSe6", "space_group": "C2/m", "property": "phonon spectrum", "method": {"name": "harmonic phonons by finite displacements in r²SCAN+rVV10", "program": "The DFT code for the forces and phonopy 4.13 for the interpolation, with our own scripts for the force constants and sums", "known_error": "In our tests of r²SCAN on insulators without moments, the highest optical frequency at Γ, without any longitudinal shift, was typically 1.3% from the measured one (91 crystals) and the entropy at 298 K 1.2% (62), with nine in ten within about 6 and 4%, but one soft polar mode was 30% too low."}, "notes": ["The force constants are from frozen waves at 6 distinct wavevectors, on a superlattice that is at least 14 Å across.", "The LO–TO splitting is from Born charges and ε∞ found by perturbation theory with r²SCAN.", "The optical frequencies at Γ are without the shift of the longitudinal modes.", "The sums over the modes are given whether or not the crystal survives to each temperature, and leave out anharmonicity and thermal expansion.", "An instability between the calculated wavevectors could be missed, as could a weak one to a uniform strain.", "The Debye temperature is that of a Debye spectrum with the same mean frequency, and can lie far from the usual one, which rests on the sound waves.", "The dispersion's lines are in the reciprocal axes of the conventional cell, and run from Γ up to the wave that doubles the primitive cell. A point with * is interpolated, which is least sure for the lowest branches, and can make a real mode imaginary. At ζ = 0 the longitudinal modes have their shift for that direction.", "Wavevectors q are in the reciprocal axes of the conventional cell. After ≡ comes the shortest equivalent one.", "The remaining notes are on the crystal's structure and ground state.", "The gap in r²SCAN+rVV10 is typically 20 to 30% too narrow, by our tests."], "structure": {"cell": {"a": 7.011, "b": 12.146, "c": 7.245, "beta": 108.86}, "sites": [["Na", "2a", 0, 0, 0], ["Na", "4g", 0, 0.3312, 0], ["Y", "4h", 0, 0.1664, 0.5], ["Sc", "2d", 0, 0.5, 0.5], ["Se", "4i", 0.2552, 0, 0.7287], ["Se", "8j", 0.2372, 0.3392, 0.7292]], "relaxed_in": "r²SCAN+rVV10", "starting_structure": "a calculated one from the Alexandria database"}, "values": {"has_imaginary_modes": false, "highest_frequency_cm-1": 266, "optical_frequencies_at_gamma_cm-1": [85, 97, 110, 111, 112, 115, 122, 126, 126, 133, 133, 133, 141, 143, 144, 149, 149, 151, 162, 164, 165, 166, 167, 177, 178, 178, 179, 181, 194, 196, 214, 215, 248], "highest_longitudinal_frequency_at_gamma_cm-1": 266, "frequencies_at_zone_boundary_cm-1": {"q = (0, 0, 1/2)": [44, 44, 69, 85, 98, 101, 102, 110, 112, 114, 116, 126, 129, 132, 136, 143, 146, 148, 149, 151, 155, 158, 161, 164, 169, 173, 173, 173, 177, 179, 194, 197, 214, 214, 227, 265], "q = (1, 0, 1/2) ≡ (0, 1, 1/2)": [59, 64, 81, 85, 88, 93, 93, 101, 109, 110, 117, 126, 133, 138, 140, 144, 145, 145, 147, 154, 160, 161, 162, 164, 165, 169, 173, 173, 178, 182, 190, 199, 213, 225, 234, 236], "q = (1/2, 1/2, 1/2)": [60, 63, 77, 78, 82, 84, 95, 100, 116, 117, 120, 127, 129, 132, 137, 138, 141, 143, 146, 153, 155, 161, 161, 164, 168, 171, 175, 177, 181, 182, 186, 194, 219, 219, 244, 250], "q = (1/2, 1/2, 0)": [60, 64, 74, 81, 90, 92, 100, 106, 109, 122, 123, 125, 127, 132, 133, 139, 140, 144, 147, 155, 156, 161, 161, 164, 168, 172, 172, 175, 179, 183, 190, 191, 215, 228, 234, 253], "q = (1, 0, 0) ≡ (0, 1, 0)": [61, 63, 75, 77, 81, 82, 104, 109, 116, 119, 120, 123, 126, 129, 134, 137, 138, 144, 150, 150, 151, 157, 161, 166, 167, 169, 178, 179, 182, 183, 187, 189, 214, 231, 250, 257]}, "dispersion_cm-1": {"(ζ, 0, 0)": {"ζ = 0": [0, 0, 0, 85, 97, 109, 111, 113, 115, 122, 126, 127, 133, 133, 134, 141, 143, 147, 149, 149, 151, 164, 164, 166, 167, 172, 177, 178, 179, 181, 194, 196, 210, 214, 246, 264], "ζ = 1/2*": [64, 71, 73, 79, 86, 86, 101, 108, 114, 114, 115, 121, 129, 137, 137, 139, 148, 151, 153, 154, 155, 157, 161, 165, 166, 168, 172, 178, 179, 181, 187, 188, 206, 230, 236, 259], "ζ = 1": [61, 63, 75, 77, 81, 82, 104, 109, 116, 119, 120, 123, 126, 129, 134, 137, 138, 144, 150, 150, 151, 157, 161, 166, 167, 169, 178, 179, 182, 183, 187, 189, 214, 231, 250, 257]}, "(0, ζ, 0)": {"ζ = 0": [0, 0, 0, 85, 97, 109, 111, 112, 117, 122, 126, 126, 133, 133, 133, 141, 143, 146, 149, 149, 153, 162, 164, 165, 166, 177, 178, 178, 178, 181, 194, 196, 207, 215, 248, 263], "ζ = 1/2*": [31, 41, 61, 77, 88, 102, 104, 112, 114, 117, 120, 128, 129, 133, 133, 138, 140, 145, 147, 149, 155, 161, 165, 167, 169, 172, 177, 178, 181, 183, 184, 190, 221, 232, 237, 261], "ζ = 1": [61, 63, 75, 77, 81, 82, 104, 109, 116, 119, 120, 123, 126, 129, 134, 137, 138, 144, 150, 150, 151, 157, 161, 166, 167, 169, 178, 179, 182, 183, 187, 189, 214, 231, 250, 257]}, "(0, 0, ζ)": {"ζ = 0": [0, 0, 0, 85, 97, 109, 111, 113, 115, 122, 126, 126, 133, 133, 133, 141, 143, 144, 149, 149, 151, 162, 164, 166, 167, 172, 177, 178, 178, 179, 194, 196, 214, 214, 220, 266], "ζ = 1/4*": [29, 29, 45, 85, 97, 108, 109, 112, 114, 116, 118, 126, 128, 134, 137, 141, 146, 148, 150, 153, 153, 158, 161, 163, 170, 172, 173, 176, 177, 180, 195, 196, 214, 215, 224, 266], "ζ = 1/2": [44, 44, 69, 85, 98, 101, 102, 110, 112, 114, 116, 126, 129, 132, 136, 143, 146, 148, 149, 151, 155, 158, 161, 164, 169, 173, 173, 173, 177, 179, 194, 197, 214, 214, 227, 265]}}, "density_of_states": {"bin_width_cm-1": 20, "percent_of_modes": [0, 1, 3, 6, 8, 12, 15, 16, 19, 10, 3, 4, 3, 0]}, "mean_frequency_cm-1": 146, "mean_frequency_by_element_cm-1": {"Na": 151, "Y": 145, "Sc": 190, "Se": 136}, "debye_temperature_of_the_mean_frequency_K": 280, "widest_gap_cm-1": 0, "zero_point_energy_meV_per_atom": 27.1, "vibrational_free_energy_meV_per_atom": {"50 K": 27, "100 K": 22, "200 K": 2, "298 K": -30, "600 K": -172, "1000 K": -420}, "vibrational_entropy_J_per_K_mol_atoms": {"50 K": 3.6, "100 K": 12.4, "200 K": 26.6, "298 K": 35.9, "600 K": 52.9, "1000 K": 65.6}, "isochoric_heat_capacity_J_per_K_mol_atoms": {"50 K": 8.0, "100 K": 17.4, "200 K": 22.6, "298 K": 23.8, "600 K": 24.7, "1000 K": 24.8}, "isochoric_specific_heat_at_298_K_J_per_g_K": 0.374, "mean_on_site_force_constant_N_per_m": {"Na": 32, "Y": 129, "Sc": 105, "Se": 95}, "rms_displacement_along_one_axis_at_298_K_Å": {"Na": 0.134, "Y": 0.092, "Sc": 0.095, "Se": 0.093}, "rms_displacement_along_one_axis_at_0_K_Å": {"Na": 0.072, "Y": 0.041, "Sc": 0.048, "Se": 0.043}, "rms_displacement_by_axis_at_298_K_Å": {"Na": {"a": 0.139, "b": 0.138, "c": 0.127}, "Y": {"a": 0.086, "b": 0.086, "c": 0.101}, "Sc": {"a": 0.09, "b": 0.09, "c": 0.103}, "Se": {"a": 0.091, "b": 0.091, "c": 0.095}}}, "ground_state": {"method": "r²SCAN+rVV10", "program": "dft", "energy_above_hull_meV_per_atom": 7, "magnetic_order": "none"}, "notes_on_the_results": {"notes": ["The zone's boundary is listed only where a wave doubles the cell. The softest mode there has 63% of its kinetic energy on Se and 30% on Y, and moves the atoms mostly along b.", "The spectrum has no gap wider than 6 cm⁻¹."]}, "run_times": {"this_property": ["r²SCAN+rVV10 single point, 100 runs: from 9 s (12 atoms, 128 k-points) to 2.6 min (24 atoms, 64 k-points) on 16 vCPUs, summing to 50 min.", "r²SCAN DFPT permittivity and Born charges with their ground state (12 atoms, 60 k-points, further k-points of its own for the field's response): 11 s on 16 vCPUs (AMD EPYC).", "phonopy, phonon spectrum and thermal properties from given force constants (12 atoms): 3 s on 4 vCPUs (AMD EPYC).", "phonopy, phonon density of states from given force constants (12 atoms): 2 s on 4 vCPUs (AMD EPYC).", "phonopy, phonon dispersion from given force constants (12 atoms): 2 s on 4 vCPUs (AMD EPYC).", "Together these used 13 vCPU-hours."]}}